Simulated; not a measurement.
{"formula": "SiC", "space_group": "P3m1", "property": "surface energy and band edges", "of": {"face": "(1 0 -1 1)", "terminations": ["SiC (out of Si3C3), with Si at 0.37 Å, C (out of SiC) at 0.51 Å, Si (out of SiC) at 0.62 Å, C at 0.77 Å, Si2C2 (out of Si3C3) at 1.11 Å, Si at 1.32 Å, SiC at 1.46 Å, C at 1.59 Å, Si at 1.76 Å, C at 1.91 Å, SiC2 (out of Si2C2) at 2.15 Å and Si3C3 at 2.60 Å beneath it as cut", "Si (out of Si2C2), with SiC (out of Si3C3) at 1.01 Å, C (out of SiC) at 1.38 Å, Si (out of SiC) at 1.52 Å, Si2C2 (out of Si3C3) at 2.11 Å and Si2C2 at 2.56 Å beneath it as cut"]}, "method": {"name": "r²SCAN on a slab, with HSE06 for the band edges that are marked so", "program": "dft", "known_error": "In our tests on ten faces, ionisation energies were on average 0.4 eV off in HSE06 and 0.8 in r²SCAN, and up to 1.1 and 1.7 too low (MgO), and seven faces' affinities 0.3 and 0.4 eV off on average, and up to 0.9 and 1.2; the surface energy is untested."}, "notes": ["The band edges given are the crystal's own.", "Broken Si–C bonds may be left dangling, and a face that rebonds can have a far lower energy and other band edges.", "The surface stress is rough: in our test on one face of a metal, it went from 0.8 to 1.9 N/m with the mesh and the thickness.", "The cut isn't flat, but goes round some atoms.", "The cut breaks 13.8 Si–C (1.88 to 1.89 Å) bonds per nm², for the two new faces together.", "The slab's two sides differ, so its energy and stress are their means, and any pair of numbers is in the order of the terminations.", "The slab is bare and stoichiometric. A learned potential (PET-OMat) chose its cut and starting positions, from which r²SCAN relaxed it, with its middle held. A reconstruction may have been missed.", "The remaining notes are on the crystal's structure and ground state.", "The gap in r²SCAN is typically 20 to 30% too narrow, by our tests."], "caution": "Some of these results are doubtful; see the notes after them.", "structure": {"cell": {"a": 3.079, "c": 35.243}, "sites": [["Si", "1a", 0, 0, 0], ["Si", "1a", 0, 0, 0.143], ["Si", "1a", 0, 0, 0.3572], ["Si", "1a", 0, 0, 0.5714], ["Si", "1a", 0, 0, 0.7143], ["Si", "1b", "1/3", "2/3", 0.0715], ["Si", "1b", "1/3", "2/3", 0.2857], ["Si", "1b", "1/3", "2/3", 0.4286], ["Si", "1b", "1/3", "2/3", 0.6429], ["Si", "1b", "1/3", "2/3", 0.8572], ["Si", "1c", "2/3", "1/3", 0.2143], ["Si", "1c", "2/3", "1/3", 0.5], ["Si", "1c", "2/3", "1/3", 0.7857], ["Si", "1c", "2/3", "1/3", 0.9286], ["C", "1a", 0, 0, 0.0536], ["C", "1a", 0, 0, 0.1965], ["C", "1a", 0, 0, 0.4109], ["C", "1a", 0, 0, 0.6249], ["C", "1a", 0, 0, 0.7679], ["C", "1b", "1/3", "2/3", 0.1252], ["C", "1b", "1/3", "2/3", 0.3392], ["C", "1b", "1/3", "2/3", 0.4822], ["C", "1b", "1/3", "2/3", 0.6966], ["C", "1b", "1/3", "2/3", 0.9109], ["C", "1c", "2/3", "1/3", 0.2679], ["C", "1c", "2/3", "1/3", 0.5536], ["C", "1c", "2/3", "1/3", 0.8392], ["C", "1c", "2/3", "1/3", 0.9822]], "relaxed_in": "r²SCAN", "starting_structure": "a measured one from the Crystallography Open Database", "slab": {"atoms": 168, "thickness_A": 16.0, "surface_cell": {"a": 3.08, "b": 35.38, "gamma": 87.5}}}, "values": {"mean_surface_energy_J_per_m2": 3.98, "ionisation_energy_eV": [5.68, 5.83], "electron_affinity_eV": [3.51, 3.66], "ionisation_energy_hse06_eV": [5.99, 6.14], "electron_affinity_hse06_eV": [3.3, 3.45], "work_function_eV": [4.66, 4.81], "mean_tensile_surface_stress_averaged_over_directions_N_per_m": -1.0, "outer_atoms_move_out_from_slab_middle_A": [{"Si": -0.2, "C": -0.15}, {"Si": -0.37}]}, "measured": ["Measured on SiC (4H, P63mc): electron affinity 3.17 eV.", "Measured on SiC (4H, P63mc): electron affinity 3.6 eV (300 K).", "Measured on SiC (phase not stated): electron affinity 4 eV.", "Measured on SiC (4H, P63mc): electron affinity 3.8 eV (approximate value).", "Measured on SiC (4H, P63mc): electron affinity 3.2 eV.", "Measured on SiC (cubic, F-43m): ionisation energy 7 eV (photoemission threshold).", "Measured on SiC (phase not stated): ionisation energy 6.46 eV (p-type; sum of electron affinity and band gap).", "Measured on SiC (phase not stated): ionisation energy 6.5 eV (approximate value).", "Measured on SiC (phase not stated): mean surface energy 2.8 J/m² (ceramic).", "Measured on SiC (hexagonal, P63mc): mean surface energy 3 J/m².", "Measured on SiC (6H, P63mc): work function 4.7 eV (300 K, n-type).", "Measured on SiC (4H, P63mc): work function 4.5 eV.", "Measured on SiC (hexagonal (listed as wurtzite), P63mc): work function 4.4 eV."], "ground_state": {"method": "r²SCAN", "program": "dft", "energy_above_hull_meV_per_atom": 0, "magnetic_order": "none"}, "notes_on_the_results": {"notes": ["The slab has no gap, because its faces have states of their own or charge passes between them. Moments or a larger reconstruction could open a gap and lower the energy.", "HSE06 was run on a mesh that is coarse for a slab with no gap, so its band edges are less sure.", "Another cut of this face gives 3.83 J/m², as the mean of its two sides."]}, "run_times": {"this_property": ["The learned potential PET-OMat, first guess at the structure, which DFT may not use (28 atoms): 10 s on 4 vCPUs (Intel Xeon).", "The learned potential PET-OMat, screening and relaxations of candidate slabs, 5 runs: from 57 s (at most 128 atoms, 1 face) to 4.8 min (at most 200 atoms, 6 faces) on 16 vCPUs, summing to 14 min.", "r²SCAN relaxation in a fixed cell, 3 runs (cell with vacuum): from 95 s (196 atoms, 4 k-points, 5 steps) to 4.3 min (308 atoms, 5 k-points, 4 steps) on 16 vCPUs (AMD EPYC), summing to 7.8 min.", "r²SCAN relaxation in a fixed cell (112 atoms, 24 k-points, cell with vacuum, 6 steps): 11 s on one H100 GPU.", "r²SCAN single point, 6 runs (cell with vacuum): from 16 s (56 atoms, 49 k-points) to 6.6 min (168 atoms, 36 k-points) on 16 vCPUs (AMD EPYC), summing to 18 min.", "r²SCAN single point, 5 runs: from 12 s (28 atoms, 49 k-points) to 5.8 min (28 atoms, 900 k-points) on 4 vCPUs (Intel Xeon), summing to 11 min.", "r²SCAN single point (28 atoms, 648 k-points): 3 s on one H100 GPU.", "r²SCAN single point with band energies (308 atoms, 6 k-points, bands at 14 k-points, cell with vacuum): 10 min on 16 vCPUs (AMD EPYC).", "r²SCAN single point with band energies (28 atoms, 49 k-points, bands at 1 k-point): 7 s on 4 vCPUs (Intel Xeon 6975P-C).", "HSE06 single point with band energies (28 atoms, 64 k-points, bands at 1 k-point): 41 s on 16 vCPUs (AMD EPYC).", "r²SCAN single point with band energies (28 atoms, 64 k-points, bands at 1 k-point): 15 s on 4 vCPUs (Intel Xeon).", "r²SCAN single point, 16 runs: from 8 s (56 atoms, 49 k-points, cell with vacuum) to 14 min (168 atoms, 36 k-points, cell with vacuum) on 16 vCPUs, summing to 59 min.", "r²SCAN single point (28 atoms, 70 k-points): 14 s on 4 vCPUs (AMD EPYC).", "HSE06 single point, 4 runs (cell with vacuum): from 4.3 min to 17 min (both of those: 112 atoms, 7 k-points) on 16 vCPUs, summing to 45 min.", "r²SCAN relaxation in a fixed cell, 7 runs (cell with vacuum): from 3.1 min (112 atoms, 6 k-points, 9 steps) to 9.7 min (112 atoms, 24 k-points, 6 steps) on 16 vCPUs, summing to 34 min.", "Together these used 51 vCPU-hours and 14 s of an H100.", "These runs were for 6 cuts of its faces together."]}}